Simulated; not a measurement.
{"formula": "NiCoGeO4", "space_group": "P4_122", "property": "electric field gradients and quadrupole couplings", "method": {"name": "r²SCAN+U (U = 2.4 eV on Ni and 2.3 eV on Co)", "program": "our DFT code", "known_error": "In our tests on 74 crystals, none a known magnet or with a U, 83 quadrupole couplings lay typically 10% from the measured ones, but small ones can be far off, and in four salts with nearly degenerate d orbitals Fe's Mössbauer splittings were mostly 1.6 to 3 times too large."}, "notes": ["The gradients are for atoms at rest. Vzz is the tensor's principal value of largest size. A coupling is the size of eQVzz/h, for the isotope's tabulated quadrupole moment Q (Stone, IAEA, INDC(NDS)-0833, 2021). A site's number counts its element's sites in the structure's order.", "The gradient at Ni is less sure than the known error says. In our repeats of gradients over 0.3 × 10²¹ V/m² that passed our other checks, our DFT code's and VASP's sizes differed by over a quarter at 17 of 48 sites of Ni and 12 of 44 of Ir, against 4% of all others.", "The gradients are those of the magnetic state, whose order, uneven filling of the orbitals or slight distortion can give a site a gradient or an asymmetry that the structure's symmetry forbids. Where it makes a site's atoms differ, the largest is given. An NQR line leaves out the hyperfine field of that order, which would split it.", "The remaining notes are on the crystal's structure and ground state.", "In our tests on oxides, the gap in r²SCAN with a U missed measured ones by 0.5 eV on average, and was about as often too wide as too narrow.", "r²SCAN+U can choose the wrong magnetic order, or give one to a crystal that really has none."], "caution": "The crystal's structure or ground state is in some doubt; see the notes after the results.", "values": {"sites": {"Ni": {"Vzz_1e21_V_per_m2": -0.44, "asymmetry": 0.29, "isotope": "61Ni", "quadrupole_coupling_size_MHz": 1.73, "highest_NQR_line_MHz": 0.876}, "Co": {"Vzz_1e21_V_per_m2": -2.13, "asymmetry": 0.58, "Vzz_axis": "at 76° to its shortest bond (to O)", "isotope": "59Co", "quadrupole_coupling_size_MHz": 21.6, "highest_NQR_line_MHz": 4.47}, "Ge": {"Vzz_1e21_V_per_m2": 2.1, "asymmetry": 0.75, "isotope": "73Ge", "quadrupole_coupling_size_MHz": 9.97, "highest_NQR_line_MHz": 1.59}, "O1": {"Vzz_1e21_V_per_m2": 5.53, "asymmetry": 0.42, "isotope": "17O", "quadrupole_coupling_size_MHz": 3.42, "highest_NQR_line_MHz": 0.994}, "O2": {"Vzz_1e21_V_per_m2": -4.82, "asymmetry": 0.53, "isotope": "17O", "quadrupole_coupling_size_MHz": 2.98, "highest_NQR_line_MHz": 0.852}}}, "structure": {"cell": {"a": 5.908, "c": 8.252}, "sites": [["Ni", "4a", 0, 0.2517, 0], ["Co", "4c", 0.2478, 0.2478, 0.375], ["Ge", "4b", 0.5, 0.2471, 0], ["O", "8d", 0.0345, 0.2677, 0.7502], ["O", "8d", 0.2686, 0.4805, 0.9813]], "relaxed_in": "r²SCAN+U (U = 2.4 eV on Ni and 2.3 eV on Co)", "starting_structure": "a guess, made by putting other elements into another crystal's structure, and relaxing or resizing it with learned potentials"}, "ground_state": {"method": "r²SCAN+U", "program": "our DFT code", "energy_above_hull_meV_per_atom": 0, "magnetic_order": "antiferromagnetic"}, "notes_on_the_results": {"notes": ["By Löwdin's projections, Co's d orbitals hold 7.24 electrons, and dxy + dx²−y² − (dxz + dyz)/2 − dz² is −0.12, with z along the axis of Vzz. These counts move charge from anions to cations, so they compare only between sites with like neighbours, and to about 0.03 electron. A positive imbalance makes Vzz more positive, but uneven p orbitals, which aren't counted, often outweigh it.", "The remaining notes are on the crystal's structure and ground state.", "The electrons with a U may settle in several states, and this is the lowest that a search found in this cell."]}, "run_times": {"this_property": ["Our DFT code, r²SCAN+U single point with electric field gradients (56 atoms, 96 k-points, spin-polarised): 1.9 min on 16 vCPUs (Intel Xeon).", "Our DFT code, r²SCAN+U single point (56 atoms, 96 k-points, spin-polarised): 3.9 min on 16 vCPUs (Intel Xeon).", "Together these used 93 vCPU-minutes."]}}